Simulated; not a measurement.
{"formula": "Ca2ScTaO6", "space_group": "P2_1/m", "property": "surface energy and band edges", "of": {"face": "(0 0 1)", "terminations": ["2 O, with Ca at 0.74 Å beneath it as cut", "2 O, with CaO at 0.97 Å beneath it as cut"]}, "method": {"name": "r²SCAN on a slab", "program": "dft"}, "notes": ["The cut breaks 13.9 Ca–O (2.36 to 2.67 Å), 4.6 Sc–O (2.14 Å) and 4.6 Ta–O (1.97 Å) bonds per nm², for the two new faces together.", "The slab's two sides differ, so its energy and stress are their means, and any pair of numbers is in the order of the terminations.", "The slab is bare and stoichiometric. A learned potential (PET-OMat) chose its cut.", "The values leave out spin–orbit coupling.", "The remaining notes are on the crystal's structure and ground state.", "In a wide-gap oxide of Ti, V, Nb, Ta, Mo or W, the gap in r²SCAN is typically 0 to 15% below the measured edge of absorption, by our tests."], "caution": "Some of these results are doubtful; see the notes after them.", "structure": {"cell": {"a": 5.5, "b": 7.823, "c": 5.678, "beta": 90.21}, "sites": [["Ca", "2e", 0.0137, 0.25, 0.4396], ["Ca", "2e", 0.4945, 0.25, 0.9561], ["Sc", "2a", 0, 0, 0], ["Ta", "2d", 0.5, 0, 0.5], ["O", "2e", 0.5955, 0.25, 0.5306], ["O", "2e", 0.9008, 0.25, 0.0382], ["O", "4f", 0.2103, 0.0503, 0.6904], ["O", "4f", 0.3115, 0.0505, 0.2121]], "relaxed_in": "r²SCAN", "starting_structure": "a calculated one from the Open Quantum Materials Database", "slab": {"atoms": 60, "thickness_A": 17.0, "surface_cell": {"a": 5.5, "b": 7.82, "gamma": 90.0}}}, "values": {"mean_surface_energy_J_per_m2": null, "ionisation_energy_eV": null, "electron_affinity_eV": null}, "ground_state": {"method": "r²SCAN", "program": "dft", "energy_above_hull_meV_per_atom": 23, "magnetic_order": "none"}, "notes_on_the_results": {"notes": ["As cut, the slab has an electric field inside, from a polar cut or from charge that passes between its sides, and it wasn't relaxed. Another termination of this face needn't have one. Such a field tilts a slab's levels, and makes its energy depend on its thickness. So its figures are unreliable, and none is given as a value.", "The remaining notes are on the crystal's structure and ground state.", "The crystal lies 23 meV per atom above another structure of this formula, one from the Materials Project in space group P2_1/c."], "on_the_method": {"known_error": "None applies, since it gives no value."}}, "run_times": {"this_property": ["The learned potential PET-OMat, first guess at the structure, which DFT may not use (20 atoms): 10 s on 4 vCPUs (AMD EPYC).", "The learned potential PET-OMat, screening and relaxations of candidate slabs, 4 runs (at most 128 atoms): from 2.5 min (1 face) to 14 min (13 faces) on 16 vCPUs, summing to 22 min.", "r²SCAN relaxation in a fixed cell, 4 runs (9 k-points, cell with vacuum): from 32 s (40 atoms, 6 steps) to 2.1 min (100 atoms, 7 steps) on 16 vCPUs (Intel Xeon), summing to 4.8 min.", "r²SCAN single point, 18 runs: from 9 s (40 atoms, 9 k-points, cell with vacuum) to 9.0 min (120 atoms, 36 k-points, cell with vacuum) on 16 vCPUs, summing to 27 min.", "r²SCAN single point, 5 runs: from 15 s (20 atoms, 60 k-points) to 55 s (60 atoms, 4 k-points, cell with vacuum) on 4 vCPUs (Intel Xeon), summing to 2.2 min.", "r²SCAN single point with band energies, 2 runs (cell with vacuum): 67 s (60 atoms, 16 k-points, bands at 38 k-points) and 2.0 min (100 atoms, 9 k-points, bands at 16 k-points) on 16 vCPUs (Intel Xeon).", "r²SCAN single point with band energies, 2 runs (20 atoms, bands at 1 k-point): 12 s (24 k-points) and 14 s (36 k-points) on 4 vCPUs (Intel Xeon).", "HSE06 single point with band energies (20 atoms, 24 k-points, bands at 4 k-points): 56 s on 16 vCPUs (Intel Xeon).", "HSE06 single point, 2 runs (cell with vacuum): 63 s (40 atoms, 9 k-points) and 2.9 min (60 atoms, 4 k-points) on 16 vCPUs (Intel Xeon).", "Together these used 17 vCPU-hours.", "These runs were for 6 cuts of its faces together."]}}